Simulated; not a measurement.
{"step": "CH3CH2CH2CH2* → CH3CH2CH2CH* + H*", "face": "RuAl(110)", "about": "Part of a network of reactions for the thermal atomic layer deposition of RuAl on itself. The slab was cut from the crystal at rev-vdW-DF2's lattice (a = 2.993 Å), and is 6.3 Å thick, with its lowest 50% of atoms held and Al and Ru outermost. In rev-vdW-DF2 its surface energy is 42% above that of the lowest face that was tried, (100), at chemical potentials midway between those of the film's equilibria with its two neighbouring solids. In rev-vdW-DF2's tests of this slab with Cl, CO and an adatom, a finer k-mesh than the energies' moved an energy of adsorption by up to 0.007 eV (0.4%), a wider cell (where the site was the same) by 0.01 eV (0.6%), and more held layers by 0.05 eV (2.7%), where the percentages are of those energies' mean size. The clean slab has no moment in rev-vdW-DF2, but r²SCAN+rVV10 has a magnetic state that is 1 meV an atom lower, which isn't used.", "method": "Plane-wave PAW DFT in our DFT code. rev-vdW-DF2 made the structures and vibrations, from starts that learned potentials proposed, and r²SCAN+rVV10, optB88-vdW and RPBE are single points on those structures. optB88-vdW is close kin to rev-vdW-DF2, so their agreement shows little, and RPBE has no dispersion, so it binds large fragments too weakly. A star marks what is adsorbed. Each fragment is alone in its cell on a clean face, where a film that grows is crowded and rough. Energies are electronic, with no zero-point energy unless they say so. The slab is Al32Ru32, with its lowest 32 atoms held, in a cell of 1.01 nm² by 25 Å, with a dipole correction. Its k-mesh is 2×2 shifted for structures and 3×3 for energies, which are extrapolated from a Gaussian smearing of 0.2 eV. Each energy had a search for lower electronic states. rev-vdW-DF2's also tested for a magnet, and the other methods have spin only where it found one. Wavenumbers are with the slab held still, so by the reduced mass the stretch of a bond to one of its atoms is too low, by up to about half where that atom is much the lighter. Reactants and products are each at their lowest found, and apart, from runs that aren't among those timed here. Atoms count as bonded within 1.22 times the sum of their covalent radii plus 0.1 Å, and hollows of different stacking aren't told apart.", "search": "The learned potential PET-MAD began 18 scans and 40 guesses with the bonds half made, and refined the lowest, which it also tried at 24 other places. Another learned potential climbed from 32 copies of the lowest tops. DFT tried 4 of the lowest paths, and a lower one may exist. Moves between sites and conformers are taken to be faster than the step. One calculator jumped between all these structures, which is the likely cause of any warning on its trajectory's energy.", "known_errors": ["Against 15 barriers of small molecules on Ru, Rh, Ir and NiAl, derived from measurements (three are those of functionals that match molecular beams, one of them RPBE), the mean absolute error was 0.41 eV (46% of the mean size) in rev-vdW-DF2, 0.50 (55%) in r²SCAN+rVV10, 0.35 (39%) in optB88-vdW and 0.16 (18%) in RPBE. On average rev-vdW-DF2 put the 7 from the gas 0.56 eV (77%) too low, the 5 splittings on the surface 0.29 eV (31%) too low and the 3 recombinations 0.28 eV (22%) too high. In rev-vdW-DF2, 29 differences between them of over 0.2 eV (0.87 on average) were 58% off, and 86% had the right sign. So rev-vdW-DF2 missed our pass mark (0.2 eV and 25%, with differences under 50% off and 85% right in sign). RPBE met it. Trends between faces are barely tested. No measured case had a halogen, a precursor or a large ligand, or was on Mo or a silicide.", "A random 162 steps were searched again on PET-MAD alone, about three times as hard and from another seed. In rev-vdW-DF2 its top was over 0.1 eV lower (about 14% of a typical barrier) in 24, and that much higher in 11. Only 10 of the lower ones were converged saddles that lead to the products, and those were at most 0.5 eV lower.", "As a test of the program alone, VASP made r²SCAN+rVV10 single points on the same structures for 1099 steps of smaller fragments without spin. Its barriers differed from our DFT code's by a mean 0.004 eV (0.6% of their mean size), and by at most 0.03."], "outcome": "The top is a saddle that was converged on DFT's forces, with a negative curvature along its mode. DFT relaxations from its two sides gave the structures before and after it. Those could stop at 0.05 eV/Å, so either may be a shelf and no true minimum.", "top_above_the_reactants_eV": {"rev-vdW-DF2": 0.21, "r²SCAN+rVV10": 0.22, "optB88-vdW": 0.26, "RPBE": 0.24, "range": "0.05 eV, 22% of their mean size (0.05 eV without RPBE)"}, "reaction_energy_eV": {"rev-vdW-DF2": -0.29, "r²SCAN+rVV10": -0.38, "optB88-vdW": -0.25, "RPBE": -0.28, "range": "0.13 eV, 43% of their mean size (0.13 eV without RPBE)", "signs": "agree"}, "rates": {"about": "By transition-state theory, at kT/h over the highest in free energy of the top and the two sides, with no tunnelling, diffusion or count of equivalent paths. Where two fragments meet, a constant is per site, and is to be multiplied by both coverages. The adsorbate's atoms vibrate harmonically on a rigid slab, with imaginary modes and those under 50 cm⁻¹ raised to that, which understates the entropy of what is loosely bound.", "°C": [200, 300, 400], "forward": {"rev-vdW-DF2_zero_point_change_to_the_top_eV": -0.12, "rev-vdW-DF2_prefactor_over_the_top_at_300_°C_per_s": "6.5e+12", "log10_rate_constant_per_s": {"rev-vdW-DF2": [11.7, 12.0, 12.2], "r²SCAN+rVV10": [11.7, 11.9, 12.1], "optB88-vdW": [11.3, 11.6, 11.8], "RPBE": [11.5, 11.8, 12.0], "range": [0.4, 0.4, 0.4], "range_without_RPBE": [0.4, 0.4, 0.4]}}, "backward": {"rev-vdW-DF2_zero_point_change_to_the_top_eV": -0.01, "rev-vdW-DF2_prefactor_over_the_top_at_300_°C_per_s": "1.1e+13", "log10_rate_constant_per_s": {"rev-vdW-DF2": [7.7, 8.7, 9.4], "r²SCAN+rVV10": [6.7, 7.8, 8.6], "optB88-vdW": [7.6, 8.6, 9.3], "RPBE": [7.5, 8.5, 9.3], "range": [1.0, 0.9, 0.8], "range_without_RPBE": [1.0, 0.9, 0.8]}}}, "in_rev-vdW-DF2": {"apart": {"CH3CH2CH2CH2*": "C to 1 Al and 2 Ru; H to 1 Ru (×2); C to 1 Ru", "CH3CH2CH2CH*": "C to 1 Al and 2 Ru; C to 1 Ru; H to 1 Ru", "H*": "H to 2 Ru"}, "along_the_path": {"before": {"eV_against_the_top_on_the_structures_mesh": -0.23, "parting_C1–H3_Å": 1.16, "bonded": "C to 1 Al and 2 Ru; H to 1 Ru (×2); C to 1 Ru"}, "top": {"eV_against_the_top_on_the_structures_mesh": 0.0, "parting_C1–H3_Å": 1.57, "bonded": "C to 1 Al and 2 Ru; H to 1 Ru (×2); C to 1 Ru"}, "after": {"eV_against_the_top_on_the_structures_mesh": -0.56, "parting_C1–H3_Å": 2.89, "bonded": "C to 1 Al and 2 Ru; H to 2 Ru; C to 1 Ru; H to 1 Ru"}}, "at_the_top": {"bonds_to_the_slab_Å": {"C1–Ru(s)": [2.12, 2.18], "C1–Al(s)": [2.28], "H3–Ru(s)": [1.68], "C4–Ru(s)": [2.37], "H6–Ru(s)": [1.81]}, "own_bonds_Å": {"C1–C4": 1.5, "C4–H6": 1.23, "C4–C7": 1.53, "C7–C10": 1.53}, "bader_charge_e": -0.51, "bader_charges_e": {"C1": -0.49, "C4": -0.02, "C7": 0.06, "C10": 0.02}, "work_function_eV": {"clean": 4.91, "with_it": 4.23}, "d_band_centre_of_the_bonded_atoms_when_clean_eV": -0.83, "largest_move_of_a_slab_atom_Å": 0.19, "wavenumbers_cm-1": "787i 35 58 123 169 213 256 312 334 422 475 604 675 803 864 937 1012 1054 1068 1077 1138 1214 1244 1275 1319 1365 1422 1445 1448 1621 1763 1790 2794 2919 2926 2941 2961 2988 3019", "structure_Å": "C1 0.00 0.00 1.58; H2 -0.76 0.66 2.04; H3 1.22 0.97 1.77; C4 0.13 -1.22 2.43; H5 1.16 -1.39 2.78; H6 -0.01 -2.26 1.78; C7 -0.90 -1.37 3.56; H8 -0.59 -0.71 4.38; H9 -1.87 -1.01 3.19; C10 -1.03 -2.81 4.04; H11 -1.75 -2.88 4.88; H12 -0.07 -3.21 4.39; H13 -1.40 -3.46 3.23; Al(s) -1.33 0.83 -0.08; Ru(s) 1.35 0.72 0.12; Ru(s) -0.40 -1.60 0.15"}}, "run_times": ["a search for a fragment's poses with the learned potential PET-MAD (77 atoms): 311 s on 16 vCPUs (Intel Xeon).", "a search for a step's saddles with the learned potential PET-MAD (77 atoms): 355 s on 16 vCPUs (AMD EPYC).", "rev-vdW-DF2 search for a saddle and its ends in our DFT code, with the learned potential PET-MAD choosing the steps, 2 runs (77 atoms): 274 to 432 s each on 16 vCPUs (AMD EPYC).", "rev-vdW-DF2 relaxation of a slab in our DFT code (64 atoms): 22 s on 16 vCPUs (AMD EPYC).", "rev-vdW-DF2 single point on a slab in our DFT code, with a search for lower electronic states, 3 runs (64 to 77 atoms): 15 to 615 s each on 16 vCPUs (AMD EPYC, Intel Xeon).", "r²SCAN+rVV10 single point on a slab in our DFT code, with a search for lower electronic states, 2 runs (64 to 77 atoms): 86 to 202 s each on 16 vCPUs (AMD EPYC, Intel Xeon).", "optB88-vdW single point on a slab in our DFT code, with a search for lower electronic states, 2 runs (64 to 77 atoms): 29 to 33 s each on 16 vCPUs (AMD EPYC).", "RPBE single point on a slab in our DFT code, with a search for lower electronic states, 2 runs (64 to 77 atoms): 24 to 36 s each on 16 vCPUs (AMD EPYC).", "searches for saddles and their ends with a learned potential, and not DFT (77 atoms): 10 s on one shared H100.", "rev-vdW-DF2 force constants of an adsorbate by finite differences in our DFT code, 3 runs (77 atoms): 273 to 710 s each on 16 vCPUs (AMD EPYC, Intel Xeon)."]}